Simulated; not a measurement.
{"formula": "C10H18O6", "space_group": "P2_1/c", "property": "Bader charges", "method": {"name": "r²SCAN+rVV10, with Bader's analysis of the density", "program": "our DFT code", "known_error": "In our tests on over 100 crystals, our DFT code's and VASP's mean charges of an element differed by 0.01 e in the median, and by about 0.3 e at most, in perchlorates, where our DFT code's match a calculation with all the electrons."}, "notes": ["Sites are numbered by element in the order of the structure's list, and are given only where an element's atoms differ by 0.05 e or more.", "A Bader charge is not an oxidation state: in a salt it's usually smaller, and in an alloy it also counts how the atoms share the space.", "Our own script averages the atoms' charges, and gives any maximum of the density on a bond between two like atoms of a non-metal or metalloid to those atoms.", "The remaining notes are on the crystal's structure and ground state.", "In a crystal of molecules, the gap in r²SCAN+rVV10 was typically 35 to 45% narrower than by G₀W₀ in our tests."], "structure": {"cell": {"a": 6.375, "b": 5.828, "c": 14.382, "beta": 116.2}, "sites": [["C", "4e", 0.0603, 0.1631, 0.3423], ["C", "4e", 0.1316, 0.5171, 0.0135], ["C", "4e", 0.1591, 0.5422, 0.914], ["C", "4e", 0.1967, 0.7061, 0.1829], ["C", "4e", 0.2302, 0.7233, 0.0848], ["H", "4e", 0.0714, 0.1312, 0.2696], ["H", "4e", 0.0673, 0.6973, 0.8742], ["H", "4e", 0.1442, 0.6209, 0.5436], ["H", "4e", 0.2531, 0.6327, 0.7262], ["H", "4e", 0.2522, 0.142, 0.9599], ["H", "4e", 0.3018, 0.012, 0.8013], ["H", "4e", 0.3105, 0.1713, 0.6386], ["H", "4e", 0.3434, 0.5668, 0.9324], ["H", "4e", 0.4163, 0.74, 0.1053], ["O", "4e", 0.1928, 0.1313, 0.8848], ["O", "4e", 0.2587, 0.1879, 0.5641], ["O", "4e", 0.3402, 0.5216, 0.2437]], "relaxed_in": "r²SCAN+rVV10", "starting_structure": "a measured one from the Crystallography Open Database"}, "values": {"mean_charges_e": {"C": 0.29, "H": 0.23, "O": -1.18}, "charges_of_unlike_sites_e": {"C1": 0.49, "C2": 0.49, "C3": -0.01, "C4": 0.51, "C5": 0.0, "H1": 0.02, "H2": 0.04, "H3": 0.04, "H4": 0.03, "H5": 0.63, "H6": 0.63, "H7": 0.63, "H8": 0.04, "H9": 0.04}, "mean_basin_volumes_Å3": {"C": 6.6, "H": 4.5, "O": 15.1}}, "ground_state": {"method": "r²SCAN+rVV10", "program": "our DFT code", "energy_above_hull_meV_per_atom": 147, "magnetic_order": "none"}, "notes_on_the_results": {"notes": ["The remaining notes are on the crystal's structure and ground state.", "Its volume ends 6% smaller than in the measured structure from which it began. The calculation leaves out thermal and zero-point expansion."]}, "run_times": {"this_property": ["Our DFT code, r²SCAN+rVV10 single point with Bader charges (68 atoms, 80 k-points): 23 s on 16 vCPUs (AMD EPYC)."]}}